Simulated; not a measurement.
{"formula": "ScHfRu2", "space_group": "P4/mmm", "property": "Mössbauer parameters", "of": {"nucleus": "99Ru"}, "method": {"name": "r²SCAN", "program": "dft", "known_error": "In our tests its isomer shifts missed 11 measured ones by 0.06 mm/s on average, of a range of 1.9."}, "notes": ["The parameters are for atoms at rest. Velocities are for the γ ray of 89.4 keV. The coupling is eQVzz, for the excited level's tabulated quadrupole moment Q of +231 mb (Stone, IAEA, INDC(NDS)-0833, 2021).", "The isomer shift is against Ru metal, from the density at the nucleus by a straight line that is fitted to the measured shifts of 11 sites. Four of those are complex ions, which we calculated in salts of our own choice. We haven't compared this nucleus's calculated couplings with measured ones.", "Spin–orbit coupling is left out, which can move the gradients at and beside Hf. In our tests it moved some heavy elements' by next to nothing, and Bi's in Bi₂Se₃ by over half."], "structure": {"cell": {"a": 3.212, "c": 6.42}, "sites": [["Sc", "1a", 0, 0, 0], ["Hf", "1b", 0, 0, 0.5], ["Ru", "2h", 0.5, 0.5, 0.2546]], "relaxed_in": "r²SCAN", "starting_structure": "a calculated one from the Open Quantum Materials Database"}, "values": {"sites": {"Ru": {"isomer_shift_mm_per_s": -0.1, "quadrupole_coupling_mm_per_s": -0.01, "Vzz_1e21_V_per_m2": -0.106, "asymmetry": 0, "Vzz_axis": "along c"}}}, "ground_state": {"method": "r²SCAN", "program": "dft", "energy_above_hull_meV_per_atom": 0, "magnetic_order": "none"}, "notes_on_the_results": {"notes": ["By Löwdin's projections, Ru's d orbitals hold 7.52 electrons, and dxy + dx²−y² − (dxz + dyz)/2 − dz² is −0.01, with z along the axis of Vzz. These counts move charge from anions to cations, so they compare only between sites with like neighbours, and to about 0.03 electron. A positive imbalance makes Vzz more positive, but uneven p orbitals, which aren't counted, often outweigh it."]}, "run_times": {"this_property": ["r²SCAN single point with electric field gradients (4 atoms, 15,000 k-points): 18 s on 16 vCPUs (AMD EPYC).", "r²SCAN single point with electric field gradients (4 atoms, 5,832 k-points): 27 s on 4 vCPUs (AMD EPYC).", "r²SCAN single point (4 atoms, 3,150 k-points): 24 s on 4 vCPUs (AMD EPYC).", "Together these used 8.2 vCPU-minutes."]}}